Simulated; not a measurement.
{"formula": "C24H32CuN4O6", "space_group": "P-1", "property": "electric field gradients and quadrupole couplings", "method": {"name": "r²SCAN+rVV10", "program": "dft", "known_error": "In our tests on 74 crystals, none a known magnet or with a U, 83 quadrupole couplings lay typically 10% from the measured ones, but small ones can be far off, and in four salts with nearly degenerate d orbitals Fe's Mössbauer splittings were mostly 1.6 to 3 times too large."}, "notes": ["The gradients are for atoms at rest. Vzz is the tensor's principal value of largest size. A coupling is the size of eQVzz/h, for the isotope's tabulated quadrupole moment Q (Stone, IAEA, INDC(NDS)-0833, 2021). A site's number counts its element's sites in the structure's order.", "The gradients are those of the magnetic state, whose order, uneven filling of the orbitals or slight distortion can give a site a gradient or an asymmetry that the structure's symmetry forbids. Where it makes a site's atoms differ, the largest is given. An NQR line leaves out the hyperfine field of that order, which would split it.", "Our tests had no ²H, and no ¹⁴N in a molecule. Where water or a CH₃, NH₃ or NH₄ group turns, a measured coupling is an average, and can be far smaller.", "The remaining notes are on the crystal's structure and ground state.", "r²SCAN binds monovalent Cu in oxides too weakly against divalent Cu and the metal, by about 0.1 eV for each Cu atom in our test against measurement. So it makes Cu₂O unstable against CuO and Cu, though the real one is stable.", "Without a U, the gap in r²SCAN+rVV10 of a compound with moments on an open d shell can be several times too narrow.", "r²SCAN+rVV10 can choose the wrong magnetic order, or give one to a crystal that really has none."], "caution": "Some of these results are doubtful; see the notes after them.", "values": {"sites": {"N1": {"Vzz_1e21_V_per_m2": 4.07, "asymmetry": 0.94, "isotope": "14N", "quadrupole_coupling_size_MHz": 2.01, "highest_NQR_line_MHz": 1.98}, "N2": {"Vzz_1e21_V_per_m2": -4.54, "asymmetry": 0.64, "isotope": "14N", "quadrupole_coupling_size_MHz": 2.25, "highest_NQR_line_MHz": 2.05}, "H1": {"Vzz_1e21_V_per_m2": 2.72, "asymmetry": 0.03, "isotope": "2H", "quadrupole_coupling_size_MHz": 0.188, "highest_NQR_line_MHz": 0.142}, "H2": {"Vzz_1e21_V_per_m2": 2.7, "asymmetry": 0.03, "isotope": "2H", "quadrupole_coupling_size_MHz": 0.187, "highest_NQR_line_MHz": 0.141}, "H3": {"Vzz_1e21_V_per_m2": 2.79, "asymmetry": 0.02, "isotope": "2H", "quadrupole_coupling_size_MHz": 0.193, "highest_NQR_line_MHz": 0.146}, "H4": {"Vzz_1e21_V_per_m2": 2.95, "asymmetry": 0.07, "isotope": "2H", "quadrupole_coupling_size_MHz": 0.204, "highest_NQR_line_MHz": 0.156}, "H5": {"Vzz_1e21_V_per_m2": 2.7, "asymmetry": 0.02, "isotope": "2H", "quadrupole_coupling_size_MHz": 0.187, "highest_NQR_line_MHz": 0.141}, "H6": {"Vzz_1e21_V_per_m2": 2.69, "asymmetry": 0.02, "isotope": "2H", "quadrupole_coupling_size_MHz": 0.186, "highest_NQR_line_MHz": 0.14}, "H7": {"Vzz_1e21_V_per_m2": 2.56, "asymmetry": 0.18, "isotope": "2H", "quadrupole_coupling_size_MHz": 0.177, "highest_NQR_line_MHz": 0.14}, "H8": {"Vzz_1e21_V_per_m2": 2.67, "asymmetry": 0.02, "isotope": "2H", "quadrupole_coupling_size_MHz": 0.185, "highest_NQR_line_MHz": 0.139}, "H9": {"Vzz_1e21_V_per_m2": 2.75, "asymmetry": 0.01, "isotope": "2H", "quadrupole_coupling_size_MHz": 0.19, "highest_NQR_line_MHz": 0.143}, "H10": {"Vzz_1e21_V_per_m2": 3.58, "asymmetry": 0.14, "isotope": "2H", "quadrupole_coupling_size_MHz": 0.248, "highest_NQR_line_MHz": 0.194}, "H11": {"Vzz_1e21_V_per_m2": 2.88, "asymmetry": 0.1, "isotope": "2H", "quadrupole_coupling_size_MHz": 0.199, "highest_NQR_line_MHz": 0.154}, "H12": {"Vzz_1e21_V_per_m2": 2.7, "asymmetry": 0.03, "isotope": "2H", "quadrupole_coupling_size_MHz": 0.186, "highest_NQR_line_MHz": 0.141}, "H13": {"Vzz_1e21_V_per_m2": 2.88, "asymmetry": 0.05, "isotope": "2H", "quadrupole_coupling_size_MHz": 0.199, "highest_NQR_line_MHz": 0.152}, "H14": {"Vzz_1e21_V_per_m2": 2.93, "asymmetry": 0.05, "isotope": "2H", "quadrupole_coupling_size_MHz": 0.202, "highest_NQR_line_MHz": 0.154}, "H15": {"Vzz_1e21_V_per_m2": 2.88, "asymmetry": 0.07, "isotope": "2H", "quadrupole_coupling_size_MHz": 0.199, "highest_NQR_line_MHz": 0.153}, "H16": {"Vzz_1e21_V_per_m2": 3.41, "asymmetry": 0.13, "isotope": "2H", "quadrupole_coupling_size_MHz": 0.235, "highest_NQR_line_MHz": 0.184}, "Cu": {"Vzz_1e21_V_per_m2": -6.92, "asymmetry": 0.52, "Vzz_axis": "at 90° to its shortest bond (to N)", "isotope": "63Cu", "quadrupole_coupling_size_MHz": 36.8, "highest_NQR_line_MHz": 19.2}, "C1": {"Vzz_1e21_V_per_m2": -0.27, "asymmetry": 0.83}, "C2": {"Vzz_1e21_V_per_m2": -2.62, "asymmetry": 0.09}, "C3": {"Vzz_1e21_V_per_m2": 4.0, "asymmetry": 0.54}, "C4": {"Vzz_1e21_V_per_m2": -0.42, "asymmetry": 0.2}, "C5": {"Vzz_1e21_V_per_m2": -2.34, "asymmetry": 0.12}, "C6": {"Vzz_1e21_V_per_m2": 2.21, "asymmetry": 0.34}, "C7": {"Vzz_1e21_V_per_m2": -0.71, "asymmetry": 0.82}, "C8": {"Vzz_1e21_V_per_m2": -2.27, "asymmetry": 0.52}, "C9": {"Vzz_1e21_V_per_m2": 0.99, "asymmetry": 0.62}, "C10": {"Vzz_1e21_V_per_m2": 2.61, "asymmetry": 0.28}, "C11": {"Vzz_1e21_V_per_m2": 2.67, "asymmetry": 0.04}, "C12": {"Vzz_1e21_V_per_m2": 2.79, "asymmetry": 0.08}, "O1": {"Vzz_1e21_V_per_m2": -13.8, "asymmetry": 0.34, "isotope": "17O", "quadrupole_coupling_size_MHz": 8.53, "highest_NQR_line_MHz": 2.5}, "O2": {"Vzz_1e21_V_per_m2": 9.7, "asymmetry": 0.49, "isotope": "17O", "quadrupole_coupling_size_MHz": 6.0, "highest_NQR_line_MHz": 1.73}, "O3": {"Vzz_1e21_V_per_m2": -13.5, "asymmetry": 0.8, "isotope": "17O", "quadrupole_coupling_size_MHz": 8.35, "highest_NQR_line_MHz": 2.28}}}, "structure": {"cell": {"a": 6.704, "b": 8.859, "c": 10.928, "alpha": 76.66, "beta": 75.77, "gamma": 71.54}, "sites": [["N", "2i", 0.0175, 0.7699, 0.0504], ["N", "2i", 0.1687, 0.5103, 0.112], ["H", "2i", 0.0103, 0.7174, 0.3305], ["H", "2i", 0.091, 0.745, 0.4628], ["H", "2i", 0.0723, 0.939, 0.573], ["H", "2i", 0.0861, 0.6946, 0.7356], ["H", "2i", 0.1493, 0.4143, 0.3912], ["H", "2i", 0.2292, 0.4414, 0.5247], ["H", "2i", 0.2795, 0.3996, 0.1291], ["H", "2i", 0.2983, 0.1152, 0.4531], ["H", "2i", 0.3285, 0.864, 0.6165], ["H", "2i", 0.296, 0.1277, 0.2019], ["H", "2i", 0.3538, 0.6699, 0.002], ["H", "2i", 0.3629, 0.134, 0.5948], ["H", "2i", 0.3474, 0.7082, 0.253], ["H", "2i", 0.4413, 0.1105, 0.8795], ["H", "2i", 0.4828, 0.5802, 0.6766], ["H", "2i", 0.5305, 0.1368, 0.19], ["Cu", "1a", 0, 0, 0], ["C", "2i", 0.0442, 0.2707, 0.5681], ["C", "2i", 0.0475, 0.4649, 0.8408], ["C", "2i", 0.0739, 0.9708, 0.7586], ["C", "2i", 0.0951, 0.4256, 0.4928], ["C", "2i", 0.143, 0.3004, 0.8807], ["C", "2i", 0.1646, 0.5694, 0.7669], ["C", "2i", 0.1811, 0.963, 0.6208], ["C", "2i", 0.1988, 0.6527, 0.0482], ["C", "2i", 0.235, 0.122, 0.5547], ["C", "2i", 0.3638, 0.2362, 0.8487], ["C", "2i", 0.3839, 0.504, 0.7345], ["C", "2i", 0.4813, 0.34, 0.7748], ["O", "2i", 0.1233, 0.0052, 0.2062], ["O", "2i", 0.1966, 0.9582, 0.8366], ["O", "2i", 0.3809, 0.2016, 0.196]], "relaxed_in": "r²SCAN+rVV10", "starting_structure": "a measured one from the Crystallography Open Database"}, "ground_state": {"method": "r²SCAN+rVV10", "program": "dft", "energy_above_hull_meV_per_atom": 126, "magnetic_order": "ferromagnetic", "kind_of_order_is_decided_in_this_method": false}, "notes_on_the_results": {"notes": ["By Löwdin's projections, Cu's d orbitals hold 9.32 electrons, and dxy + dx²−y² − (dxz + dyz)/2 − dz² is −0.57, with z along the axis of Vzz. These counts move charge from anions to cations, so they compare only between sites with like neighbours, and to about 0.03 electron. A positive imbalance makes Vzz more positive, but uneven p orbitals, which aren't counted, often outweigh it.", "Where the asymmetry is near 1, Vzz's sign and axis say little.", "The remaining notes are on the crystal's structure and ground state.", "Its volume ends 6% smaller than in the measured structure from which it began. The calculation leaves out thermal and zero-point expansion.", "The magnetic order is undecided, since the lowest states are too close to rank with confidence."]}, "run_times": {"this_property": ["r²SCAN+rVV10 single point with electric field gradients (67 atoms, 96 k-points, spin-polarised): 1.8 min on 16 vCPUs (AMD EPYC).", "r²SCAN+rVV10 single point (67 atoms, 96 k-points, spin-polarised): 2.2 min on 16 vCPUs (AMD EPYC).", "Together these used 63 vCPU-minutes."]}}